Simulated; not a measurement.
{"formula": "Ti2Nb2GaC3", "space_group": "P6_3/mmc", "property": "relaxed structure and formation energy", "method": {"name": "r²SCAN", "program": "dft", "known_error": "On alloys and other crystals with few anions or none in our tests, it missed measured formation enthalpies by 0.05 eV per atom and volumes by 1.5% on average. Its competing phases and elements may have used any of our builds. Put on one zero, their energies agreed within 0.13 meV per atom in nine of ten, but about one magnetic run in fifty ended in another state."}, "notes": ["A learned potential took the relaxation's first steps, and DFT finished it. No distortion of lower symmetry was looked for, except any that an order of spins or orbitals brings, so the crystal may be unstable against one.", "The hull is built from a list of measured and predicted phases of these elements, in the same method. Most of those were relaxed by a learned potential and then loosely by DFT, which in a few left the potential's cell as it was.", "In our tests the cohesive energies of 22 transition metals missed by 0.4 eV per atom on average, and a compound carries its elements' errors in proportion.", "The states at the Fermi level are averaged over about 0.1 eV.", "A label such as C1 counts that element's sites, in the structure's order.", "The formation energy is relative to ω-Ti (lower in r²SCAN than its usual form), bcc Nb, α-Ga and graphite.", "Our list of phases has no other structure of this formula, so none was compared."], "structure": {"cell": {"a": 3.123, "c": 23.55}, "sites": [["Ti", "4e", 0, 0, 0.1592], ["Nb", "4f", "1/3", "2/3", 0.0559], ["Ga", "2c", "1/3", "2/3", 0.25], ["C", "2a", 0, 0, 0], ["C", "4f", "1/3", "2/3", 0.6128]], "relaxed_in": "r²SCAN", "before_relaxation": {"source": "a calculated one, made by putting other elements into a structure from the Materials Project or the Crystallography Open Database and relaxing it with the learned potential PET-OMat", "space_group": "P6_3/mmc", "cell": {"a": 3.141, "c": 23.701}, "sites": [["Ti", "4e", 0, 0, 0.1583], ["Nb", "4f", "1/3", "2/3", 0.0555], ["Ga", "2c", "1/3", "2/3", 0.25], ["C", "2a", 0, 0, 0], ["C", "4f", "1/3", "2/3", 0.613]]}}, "values": {"formation_energy_eV_per_atom": -0.782, "energy_above_hull_meV_per_atom": 35, "cohesive_energy_eV_per_atom": 6.77, "band_gap_eV": 0.0, "states_at_fermi_level_per_eV_per_atom": 0.58, "unenhanced_sommerfeld_coefficient_mJ_per_K2_per_mol_of_atoms": 1.36, "density_g_per_cm3": 6.47, "volume_Å3_per_atom": 12.43, "magnetic_order": "none", "dimensions_of_bonding": 3, "is_polar": false, "nearest_neighbours_Å": {"Ti–C": 2.11, "Nb–C": 2.23, "Ti–Ga": 2.8}, "neighbours": {"Ti": "3 C at 2.11 Å, 3 Ga at 2.80 Å, 3 Nb at 3.03 Å and 6 Ti at 3.12 Å", "Nb": "6 C (3 at 2.23 and 3 at 2.25 Å), 3 Ti at 3.03 Å and 9 Nb (6 at 3.12 and 3 at 3.19 Å) [NbC₆ octahedron]", "Ga": "6 Ti at 2.80 Å and 6 Ga at 3.12 Å [anticuboctahedron]", "C1": "6 Nb at 2.23 Å", "C2": "3 Ti at 2.11 Å and 3 Nb at 2.25 Å"}, "lowest_mixture_of_other_formulas": [{"formula": "TiNb2GaC2", "space_group": "P6_3/mmc", "share_of_atoms": 0.688, "formation_energy_eV_per_atom": -0.759, "structure_is_from": "our own calculations"}, {"formula": "Ti5NbC6", "space_group": "C2/m", "share_of_atoms": 0.25, "formation_energy_eV_per_atom": -0.95, "structure_is_from": "Alexandria"}, {"formula": "Ti3GaC2", "space_group": "P6_3/mmc", "share_of_atoms": 0.062, "formation_energy_eV_per_atom": -0.925, "structure_is_by_analogy": true}], "energy_above_that_mixture_meV_per_atom": 35}, "notes_on_the_results": {"notes": ["Through its 3 C, Ti shares edges with 3 Nb, and corners with 6 Ti (Ti–C–Ti 96°) and 3 Nb. Through its 6 C, Nb shares edges with 3 Ti and 9 Nb, and corners with 3 Ti and 3 Nb (Nb–C–Nb 180°). That count leaves out Ga.", "No lower state came from starting with parallel or opposed spins."]}, "run_times": {"relaxation_and_ground_state": ["The learned potential PET-MAD, first guess at the structure, which DFT may not use (16 atoms): 13 s on 4 vCPUs (AMD EPYC).", "r²SCAN single point, 8 runs (16 atoms): from 10 s (242 k-points, light settings) to 31 s (242 k-points, spin-polarised, light settings) on 4 vCPUs (AMD EPYC), summing to 2.6 min.", "r²SCAN single point, 4 runs: from 8 s (16 atoms, 242 k-points, spin-polarised, light settings) to 45 s (32 atoms, 144 k-points, spin-polarised, light settings) on 16 vCPUs (AMD EPYC), summing to 92 s.", "r²SCAN relaxation (16 atoms, 288 k-points, 6 steps): 11 s on 16 vCPUs (AMD EPYC).", "r²SCAN single point with band energies (16 atoms, 338 k-points, bands at 116 k-points): 10 s on 16 vCPUs (AMD EPYC).", "Together these used 41 vCPU-minutes."]}}